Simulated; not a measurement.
{"formula": "In2BiSb", "space_group": "P-4m2", "property": "electric field gradients and quadrupole couplings", "method": {"name": "r²SCAN+rVV10", "program": "dft", "known_error": "In our tests on 74 crystals, 83 quadrupole couplings of various elements lay typically 10% from the measured ones, and within 25% four times in five, though small ones can be far off."}, "notes": ["The gradients are for atoms at rest. Vzz is the tensor's principal value of largest size. A coupling is the size of eQVzz/h, for the isotope's tabulated quadrupole moment Q (Stone, IAEA, INDC(NDS)-0833, 2021, and for Bi arXiv:2503.19488). The gradients are calculated with harder PAW data than usual, which can change the gradients at elements other than Bi by about a tenth.", "Spin–orbit coupling is left out, which can move the gradients at and beside In, Bi and Sb. In our tests it moved some heavy elements' by next to nothing, and Bi's in Bi₂Se₃ by over half."], "caution": "Some of these results are doubtful; see the notes after them.", "values": {"sites": {"In": {"Vzz_1e21_V_per_m2": 1.17, "asymmetry": 0.8, "isotope": "115In", "quadrupole_coupling_size_MHz": 21.9, "highest_NQR_line_MHz": 3.46}, "Bi": {"Vzz_1e21_V_per_m2": 1.1, "asymmetry": 0.0, "Vzz_axis": "along c", "isotope": "209Bi", "quadrupole_coupling_size_MHz": 11.3, "highest_NQR_line_MHz": 1.88}, "Sb": {"Vzz_1e21_V_per_m2": -0.64, "asymmetry": 0.0, "isotope": "121Sb", "quadrupole_coupling_size_MHz": 8.39, "highest_NQR_line_MHz": 2.52}}}, "structure": {"cell": {"a": 4.675, "c": 6.628}, "sites": [["In", "2g", 0, 0.5, 0.2566], ["Bi", "1a", 0, 0, 0], ["Sb", "1c", 0.5, 0.5, 0.5]], "relaxed_in": "r²SCAN+rVV10", "starting_structure": "a calculated one from the Alexandria database"}, "ground_state": {"method": "r²SCAN+rVV10", "program": "dft", "energy_above_hull_meV_per_atom": 4, "magnetic_order": "none"}, "notes_on_the_results": {"notes": ["By Löwdin's projections, Bi's p orbital along the axis of Vzz holds 1.13 electrons, and the two across it 1.13 each on average. These counts move charge from anions to cations, so they compare only between sites with like neighbours, and to about 0.03 electron. In our tests an imbalance of under 0.2 electron followed the gradient poorly.", "At In and Sb, a coarser mesh of k-points may change the gradient by up to a quarter, or by 0.04 × 10²¹ V/m² where it is small.", "The remaining notes are on the crystal's structure and ground state.", "The ground state's bands, in r²SCAN+rVV10, touch or overlap only slightly, and that functional can close a real gap."]}, "run_times": {"this_property": ["r²SCAN+rVV10 single point with electric field gradients, 2 runs (4 atoms, 800 eV cutoff): 32 s (2,704 k-points) and 66 s (6,936 k-points) on 16 vCPUs (AMD EPYC).", "r²SCAN+rVV10 single point (4 atoms, 1,372 k-points): 28 s on 4 vCPUs (AMD EPYC).", "Together these used 28 vCPU-minutes."]}}